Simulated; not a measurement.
{"formula": "Y2ZnSe4", "space_group": "Fd-3m", "property": "point defect", "of": {"defect": "interstitial Y"}, "method": {"name": "r²SCAN+rVV10 supercell at one k-point, searched from several starting structures in PBEsol, corrected for its size, and set against HSE06's band edges", "program": "VASP 6.6.1, with our DFT code for the band edges and the permittivity, and pydefect 0.10.1 for the correction"}, "notes": ["Charges from +3 to +1 were calculated, in a supercell of 56 atoms whose images lie 11.4 Å apart. There, at one mean-value k-point, away from Γ, VASP relaxed eight defect structures with PBEsol, and then, with r²SCAN+rVV10, the best at each charge that the defect held. A relaxation stops, often at its first step in the second functional, once it is predicted to gain under 4 meV more in the first or 8 meV in the second, and that gain is counted. One that runs out of steps may have up to 50 meV left. The size correction (after Kumagai and Oba) uses a static permittivity of 14.6.", "The remaining notes are on the crystal's structure and ground state.", "A real form can lie above another if it is made at high pressure or temperature. DFT can also misrank two forms, as r²SCAN puts rutile above anatase, and hcp Co above bcc."], "caution": "Some of these results are doubtful; see the notes after them.", "values": {"host_band_gap_eV": 1.06, "stable_charges": [3, 2, 1, 0], "further_charges_may_be_stable": true, "transition_levels": [{"charges": "+3/+2", "above_valence_band_eV": 0.94, "below_conduction_band_eV": 0.12, "kind": "shallow donor"}, {"charges": "+2/+1", "above_valence_band_eV": 1.0, "below_conduction_band_eV": 0.06, "kind": "shallow donor"}, {"charges": "+1/0", "above_valence_band_eV": 1.04, "below_conduction_band_eV": 0.01, "kind": "shallow donor"}], "formation_energy_with_fermi_level_at_valence_band_top_eV": {"+3": -2.55, "+2": -1.61, "+1": -0.61, "0": 0.43}, "formation_energy_with_fermi_level_in_mid_gap_eV": -0.97, "growth_for_these_energies": {"favours_the_defect": "most", "chemical_potentials_from_elements_at_0_K_eV": {"Y": -2.99}, "in_equilibrium_with": ["the phases into which the crystal would decompose, in its place", "elemental Zn", "solid Y₂Se₃ from the Materials Project", "solid ZnSe from the Materials Project"]}, "opposite_growth": {"chemical_potentials_from_elements_at_0_K_eV": {"Y": -5.13}, "in_equilibrium_with": ["the phases into which the crystal would decompose, in its place", "solid Y₂Se₃ from the Materials Project", "solid Y₈Se₁₅ (structure by analogy)"], "adds_to_formation_energy_eV": 2.13}}, "structure": {"origin_choice": 2, "cell": {"a": 11.412}, "sites": [["Y", "16c", 0, 0, 0], ["Zn", "8b", 0.375, 0.375, 0.375], ["Se", "32e", 0.2492, 0.2492, 0.2492]], "relaxed_in": "r²SCAN+rVV10", "starting_structure": "a calculated one from the Materials Project"}, "ground_state": {"method": "r²SCAN+rVV10", "program": "our DFT code", "energy_above_hull_meV_per_atom": 47, "magnetic_order": "none"}, "notes_on_the_results": {"notes": ["Aligned by the mean electrostatic potential, HSE06's valence-band top lies 0.28 eV below r²SCAN+rVV10's, and its conduction-band bottom 0.16 eV above r²SCAN+rVV10's, whose gap is 0.62 eV with the supercell's settings. Unless it is said below, a deep level stays put while those edges move, so its depth changes by that edge's shift.", "The level (+3/+2) is shallow: no deeper state of its electron was found by a search that began in PBEsol, and a hydrogen-like model with a calculated band mass of 0.22 free-electron masses binds it by roughly 0.12 eV. The level (+2/+1) is shallow: no deeper state of its electron was found by a search that began in PBEsol, and a hydrogen-like model with a calculated band mass of 0.22 free-electron masses binds it by roughly 0.055 eV. The level (+1/0) is shallow: no supercell had that charge, and a hydrogen-like model with a calculated band mass of 0.22 free-electron masses binds it by roughly 0.014 eV.", "At a charge of +3, it has 6 Se at 2.75 to 2.94 Å and 2 Zn at 3.03 to 3.20 Å, and one Zn atom has moved 1.3 Å away from it.", "At a charge of +1 it or the atoms near it can rearrange, but the best such structure that was found misses being stable by 0.13 eV where it comes nearest: it has 6 Se at 2.85 Å and 2 Zn at 2.87 Å.", "These energies put the crystal 47 meV per atom above its competing phases of other formulas, so it is taken as level with them, which narrows the chemical potentials' range or fixes them. From its element at 0 K, whatever else that would form, it costs 2.99 eV less.", "No run was made at a charge of 0, so a deeper state there isn't ruled out. No run was made at a negative charge, since the search stops where PBEsol shows no level of the defect's own for more electrons, so such a state isn't ruled out.", "With the Fermi level less than 0.85 eV above the valence-band top its energy is below zero, so it would form until it had pushed the Fermi level back.", "The size correction reaches 1.6 eV, so the energy at a charge of +3 is less sure. Only its likeliest places were calculated, so a lower one may have been missed. Only the nearest neighbours are listed, so longer bonds may be left out.", "The remaining notes are on the crystal's structure and ground state.", "Another structure of this formula, one built by analogy with a form of Y₂ZnS₄, in space group Pnma, lies 24 meV per atom below the crystal.", "At its size, the gap in r²SCAN+rVV10 is typically 20 to 40% too narrow, by our tests, and can be under half the real one."], "on_the_method": {"known_error": "This sort of defect wasn't checked systematically, but donors' levels deeper than 0.1 eV were 0.4 eV from measured ones on average, and anion vacancies' 0.6 eV; formation energies were 0.5 eV off for Schottky and Frenkel pairs, nearly all in halides, and a like calculation of neutral oxygen vacancies was 0.8 eV off."}}, "run_times": {"this_property": ["Our DFT code, r²SCAN single point, 2 runs (14 atoms): 7 s (3×3×3 k-mesh) and 12 s (5×5×5 k-mesh) on 4 vCPUs (AMD EPYC).", "Our DFT code, r²SCAN single point with band energies, 2 runs (14 atoms, 4×4×4 k-mesh): 11 s (bands at 2 k-points) and 21 s (bands at 32 k-points) on 4 vCPUs (AMD EPYC).", "Our DFT code, HSE06 single point (14 atoms, 4×4×4 k-mesh): 40 s on 16 vCPUs (Intel Xeon).", "Our DFT code, r²SCAN single point with band energies (14 atoms, 4×4×4 k-mesh, bands at 4 k-points): 13 s on 4 vCPUs (Intel Xeon).", "Our DFT code, r²SCAN DFPT Γ-point phonons, permittivity and Born charges with their ground state (14 atoms, 5×5×5 k-mesh, 7×7×7 k-mesh for the density and further k-points of its own for the field's response): 74 s on 16 vCPUs (AMD EPYC).", "pydefect, finite-size charge corrections, 11 runs: 2 to 3 s each on 4 vCPUs (Intel Xeon), summing to 23 s.", "Its runs, timed or not, include those on the perfect crystal, and any on an element, but not those behind its hull of competing phases."]}}